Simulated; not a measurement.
{"formula": "Cs2TeI4Br2", "space_group": "I4/mmm", "property": "band gap", "method": {"name": "HSE06, without phonons or spin–orbit coupling, but for the values that name the coupling", "program": "dft", "known_error": "In our tests on 150 semiconductors to which it gave 1 to 4 eV, HSE06 missed the measured gap by 0.3 eV on average, and was up to about 1 eV too narrow in ionic ones."}, "notes": ["The change that spin–orbit coupling makes to the gap is from HSE06 made self-consistent with it.", "In our tests on 16 gaps under 4 eV, HSE06 with the coupling was 0.2 eV narrower than measured on average, and it can be 1 eV narrower in an ionic crystal.", "Coordinates of k are in the reciprocal axes of the conventional cell."], "structure": {"cell": {"a": 8.169, "c": 11.219}, "sites": [["Cs", "4d", 0, 0.5, 0.25], ["Te", "2a", 0, 0, 0], ["I", "8h", 0.2547, 0.2547, 0], ["Br", "4e", 0, 0, 0.2426]], "relaxed_in": "r²SCAN+rVV10", "starting_structure": "a calculated one from the Open Quantum Materials Database"}, "values": {"band_gap_eV": 1.85, "gap_type": "indirect", "valence_top_at": "zone-boundary point k = (0.5, 0.5, 0.5)", "conduction_bottom_at": "zone-boundary point k = (0.5, 0, 0.5)", "least_direct_gap_eV": 2.29, "least_direct_gap_at": "zone-boundary point k = (0.5, 0, 0.5)", "band_gap_with_spin_orbit_eV": 1.72, "least_direct_gap_with_spin_orbit_eV": 2.02}, "ground_state": {"method": "r²SCAN+rVV10", "program": "dft", "energy_above_hull_meV_per_atom": 8, "band_gap_eV": 1.52, "band_gap_with_spin_orbit_eV": 1.4, "magnetic_order": "none"}, "notes_on_the_results": {"notes": ["The remaining notes are on the crystal's structure and ground state.", "The crystal's relaxation began in space group I4/m with 9 atoms in the primitive cell, and ended within 0.03 Å of the higher symmetry of space group I4/mmm."]}, "run_times": {"this_property": ["HSE06 single point with band energies, 2 runs (9 atoms): 10 s (2×2×2 k-mesh, bands at 1 k-point) and 16 s (3×3×3 k-mesh, bands at 4 k-points) on 16 vCPUs (AMD EPYC).", "HSE06+SOC single point with band energies (9 atoms, 2×2×2 k-mesh, bands at 1 k-point): 30 s on 16 vCPUs (AMD EPYC).", "Together these used 15 vCPU-minutes."]}}